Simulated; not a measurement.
{"step": "Mo(HCl)(NH)* → Mo(NH)* + HCl*", "face": "β-Mo₂N(001)", "about": "Part of a network of reactions for the thermal atomic layer deposition of Mo2N on itself. The slab was cut from the crystal at rev-vdW-DF2's lattice (a = 4.244, c = 7.987 Å), and is 10.3 Å thick, with its lowest 67% of atoms held and Mo and N outermost. In rev-vdW-DF2 it had the lowest surface energy of 12 endings with the film's own formula, of 8 low-index faces that aren't polar, each in its smallest cell. In rev-vdW-DF2's tests of this slab with Cl, CO and an adatom, a finer k-mesh than the energies' moved an energy of adsorption by up to 0.03 eV (1.3%), a wider cell (where the site was the same) by 0.01 eV (0.4%), and more held layers by 0.01 eV (0.6%), where the percentages are of those energies' mean size. In rev-vdW-DF2 3.5% of the bulk crystal's phonon modes are imaginary, down to 125i cm⁻¹, so it may distort, though this slab didn't. By that functional's static energies this ending would take up more N wherever the film is stable, so a lone fragment here binds to a face that would probably be partly covered. Vibrations are taken on a rigid slab, so by the reduced mass the stretch of a bond to one of its N, other than H's, can be a quarter or more too low. The film is taken to be this form of the crystal, though it may grow in another, or be amorphous.", "method": "Plane-wave PAW DFT in our DFT code. rev-vdW-DF2 made the structures and vibrations, from starts that learned potentials proposed, and r²SCAN+rVV10, optB88-vdW and RPBE are single points on those structures. optB88-vdW is close kin to rev-vdW-DF2, so their agreement shows little, and RPBE has no dispersion, so it binds large fragments too weakly. A star marks what is adsorbed. Each fragment is alone in its cell on a clean face, where a film that grows is crowded and rough. Energies are electronic, with no zero-point energy unless they say so. The slab is Mo72N36, with its lowest 72 atoms held, in a cell of 1.08 nm² by 27.5 Å, with a dipole correction. Its k-mesh is 2×2 shifted for structures and 3×3 shifted for energies, which are extrapolated from a Gaussian smearing of 0.2 eV. Each energy had a search for lower electronic states. rev-vdW-DF2's also tested for a magnet, and the other methods have spin only where it found one. Wavenumbers are with the slab held still, so by the reduced mass the stretch of a bond to one of its atoms is too low, by up to about half where that atom is much the lighter. Reactants and products are each at their lowest found, and apart, from runs that aren't among those timed here. Atoms count as bonded within 1.22 times the sum of their covalent radii plus 0.1 Å, and hollows of different stacking aren't told apart.", "search": "The learned potential PET-MAD began 18 scans and 40 guesses with the bonds half made, and refined the lowest, which it also tried at 24 other places. Another learned potential climbed from 32 copies of the lowest tops. DFT tried 5 of the lowest paths, and a lower one may exist. Moves between sites and conformers are taken to be faster than the step. One calculator jumped between all these structures, which is the likely cause of any warning on its trajectory's energy.", "known_errors": ["Against 15 barriers of small molecules on Ru, Rh, Ir and NiAl, derived from measurements (three are those of functionals that match molecular beams, one of them RPBE), the mean absolute error was 0.41 eV (46% of the mean size) in rev-vdW-DF2, 0.50 (55%) in r²SCAN+rVV10, 0.35 (39%) in optB88-vdW and 0.16 (18%) in RPBE. On average rev-vdW-DF2 put the 7 from the gas 0.56 eV (77%) too low, the 5 splittings on the surface 0.29 eV (31%) too low and the 3 recombinations 0.28 eV (22%) too high. In rev-vdW-DF2, 29 differences between them of over 0.2 eV (0.87 on average) were 58% off, and 86% had the right sign. So rev-vdW-DF2 missed our pass mark (0.2 eV and 25%, with differences under 50% off and 85% right in sign). RPBE met it. Trends between faces are barely tested. No measured case had a halogen, a precursor or a large ligand, or was on Mo or a silicide.", "In all 26 whole reactions that were checked against tabulated enthalpies (of metal halides, carbonyls and RuO₄), all four methods put the way from the gaseous precursor to the film too far uphill, by a mean 1.6 to 1.9 eV a molecule (47% to 57% of the mean size). Their spread doesn't show this error, and how it's shared among the steps is unknown.", "A random 162 steps were searched again on PET-MAD alone, about three times as hard and from another seed. In rev-vdW-DF2 its top was over 0.1 eV lower (about 14% of a typical barrier) in 24, and that much higher in 11. Only 10 of the lower ones were converged saddles that lead to the products, and those were at most 0.5 eV lower.", "As a test of the program alone, VASP made r²SCAN+rVV10 single points on the same structures for 1099 steps of smaller fragments without spin. Its barriers differed from our DFT code's by a mean 0.004 eV (0.6% of their mean size), and by at most 0.03."], "outcome": "The top is a saddle that was converged on DFT's forces, with a negative curvature along its mode. DFT relaxations from its two sides gave the structures before and after it. Those could stop at 0.05 eV/Å, so either may be a shelf and no true minimum.", "top_above_the_reactants_eV": {"rev-vdW-DF2": 0.35, "r²SCAN+rVV10": 0.38, "optB88-vdW": 0.32, "RPBE": 0.43, "range": "0.11 eV, 30% of their mean size (0.06 eV without RPBE)"}, "reaction_energy_eV": {"rev-vdW-DF2": 0.15, "r²SCAN+rVV10": 0.21, "optB88-vdW": 0.15, "RPBE": 0.17, "range": "0.06 eV, 35% of their mean size (0.06 eV without RPBE)", "signs": "agree"}, "rates": {"about": "By transition-state theory, at kT/h over the highest in free energy of the top and the two sides, with no tunnelling, diffusion or count of equivalent paths. Where two fragments meet, a constant is per site, and is to be multiplied by both coverages. The adsorbate's atoms vibrate harmonically on a rigid slab, with imaginary modes and those under 50 cm⁻¹ raised to that, which understates the entropy of what is loosely bound.", "°C": [200, 300, 400], "forward": {"rev-vdW-DF2_zero_point_change_to_the_top_eV": -0.01, "rev-vdW-DF2_prefactor_over_the_top_at_300_°C_per_s": "2.9e+12", "log10_rate_constant_per_s": {"rev-vdW-DF2": [8.9, 9.5, 10.0], "r²SCAN+rVV10": [8.6, 9.3, 9.8], "optB88-vdW": [9.2, 9.7, 10.2], "RPBE": [8.1, 8.8, 9.4], "range": [1.1, 0.9, 0.8], "range_without_RPBE": [0.6, 0.4, 0.4]}}, "backward": {"rev-vdW-DF2_zero_point_change_to_the_top_eV": 0.01, "rev-vdW-DF2_prefactor_over_the_top_at_300_°C_per_s": "4.2e+11", "log10_rate_constant_per_s": {"rev-vdW-DF2": [9.4, 9.7, 10.0], "r²SCAN+rVV10": [9.7, 10.0, 10.2], "optB88-vdW": [9.6, 10.0, 10.2], "RPBE": [8.8, 9.3, 9.6], "range": [0.9, 0.7, 0.6], "range_without_RPBE": [0.3, 0.3, 0.2]}}}, "in_rev-vdW-DF2": {"apart": {"Mo(HCl)(NH)*": "Mo to 4 Mo; N to 2 Mo", "Mo(NH)*": "Mo to 4 Mo; N to 1 Mo", "HCl*": "Cl to 1 Mo"}, "along_the_path": {"before": {"eV_against_the_top_on_the_structures_mesh": -0.35, "parting_Mo1–Cl2_Å": 2.5, "bonded": "Mo to 4 Mo; N to 2 Mo"}, "top": {"eV_against_the_top_on_the_structures_mesh": 0.0, "parting_Mo1–Cl2_Å": 3.16, "bonded": "Mo to 4 Mo; Cl to 1 Mo; N to 2 Mo"}, "after": {"eV_against_the_top_on_the_structures_mesh": -0.1, "parting_Mo1–Cl2_Å": 4.05, "bonded": "Mo to 5 Mo and 1 N; Cl to 1 Mo; N to 2 Mo"}}, "at_the_top": {"bonds_to_the_slab_Å": {"Mo1–Mo(s)": [2.37, 2.47, 3.09, 3.19], "Cl2–Mo(s)": [2.94], "N4–Mo(s)": [2.15, 2.33]}, "own_bonds_Å": {"Cl2–H3": 1.32, "Mo1–N4": 1.94, "N4–H5": 1.03}, "bader_charge_e": -0.42, "bader_charges_e": {"Mo1": 0.57, "Cl2": -0.34, "H3": 0.24, "N4": -1.27, "H5": 0.36}, "work_function_eV": {"clean": 4.15, "with_it": 3.49}, "d_band_centre_of_the_bonded_atoms_when_clean_eV": -0.31, "largest_move_of_a_slab_atom_Å": 0.22, "wavenumbers_cm-1": "79i 58 89 99 126 193 212 303 401 406 525 619 695 2454 3357", "structure_Å": "Mo1 0.00 0.00 1.44; Cl2 -1.40 -2.63 2.50; H3 -0.85 -3.41 3.42; N4 -0.04 1.94 1.54; H5 0.12 2.60 2.30; Mo(s) 1.47 2.30 -0.20; Mo(s) -1.41 -0.61 -0.36; Mo(s) 1.73 -0.57 -0.23; Mo(s) -1.27 2.30 -0.18; Mo(s) -1.40 -3.65 -0.26"}}, "doubts": ["Some of these results are doubtful; see the notes after them."], "notes_on_the_results": {"doubts": ["Mo(NH)* had the program's warning on its electronic state: density in vacuum."]}, "run_times": ["a search for a fragment's poses with the learned potential PET-MAD (113 atoms): 683 s on 16 vCPUs (AMD EPYC).", "a search for a step's saddles with the learned potential PET-MAD (113 atoms): 3,170 s on 16 vCPUs (Intel Xeon).", "rev-vdW-DF2 search for a saddle and its ends in our DFT code, with the learned potential PET-MAD choosing the steps, 3 runs (113 atoms): 771 to 20,388 s each on 16 vCPUs (AMD EPYC, Intel Xeon).", "rev-vdW-DF2 relaxation of a slab in our DFT code (108 atoms): 56 s on 16 vCPUs (AMD EPYC).", "rev-vdW-DF2 single point on a slab in our DFT code, with a search for lower electronic states, 3 runs (108 to 113 atoms): 31 to 1,487 s each on 16 vCPUs (AMD EPYC, Intel Xeon).", "r²SCAN+rVV10 single point on a slab in our DFT code, with a search for lower electronic states, 2 runs (108 to 113 atoms): 227 to 321 s each on 16 vCPUs (AMD EPYC).", "optB88-vdW single point on a slab in our DFT code, with a search for lower electronic states, 2 runs (108 to 113 atoms): 95 to 133 s each on 16 vCPUs (AMD EPYC, Intel Xeon).", "RPBE single point on a slab in our DFT code, with a search for lower electronic states, 2 runs (108 to 113 atoms): 69 to 122 s each on 16 vCPUs (AMD EPYC, Intel Xeon).", "searches for saddles and their ends with a learned potential, and not DFT (113 atoms): 21 s on one shared H100.", "rev-vdW-DF2 relaxation of a held top in our DFT code, with the learned potential PET-MAD choosing the steps, 2 runs (113 atoms): 153 to 277 s each on 16 vCPUs (AMD EPYC, Intel Xeon).", "rev-vdW-DF2 force constants of an adsorbate by finite differences in our DFT code (113 atoms): 1,099 s on 16 vCPUs (Intel Xeon)."]}